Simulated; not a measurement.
{"formula": "Rb2AgHg", "space_group": "P2_1/m", "property": "electric field gradients and quadrupole couplings", "method": {"name": "r²SCAN", "program": "dft", "known_error": "These runs use's own PAW data, which differ from the ground state's."}, "notes": ["The gradients are for atoms at rest. Vzz is the tensor's principal value of largest size. A coupling is the size of eQVzz/h, for the isotope's tabulated quadrupole moment Q (Stone, IAEA, INDC(NDS)-0833, 2021). A site's number counts its element's sites in the structure's order.", "Spin–orbit coupling is left out, which can move the gradients at and beside Hg. In our tests it moved some heavy elements' by next to nothing, and Bi's in Bi₂Se₃ by over half.", "We haven't compared a gradient at Hg with measurement, so the known error doesn't cover it."], "caution": "Some of these results are doubtful; see the notes after them.", "structure": {"cell": {"a": 6.985, "b": 4.976, "c": 10.12, "beta": 108.23}, "sites": [["Rb", "2e", 0.2143, 0.25, 0.4283], ["Rb", "2e", 0.7199, 0.25, 0.9271], ["Ag", "2e", 0.1697, 0.25, 0.7783], ["Hg", "2e", 0.6642, 0.25, 0.277]], "relaxed_in": "r²SCAN", "starting_structure": "a calculated one from the Alexandria database"}, "values": {"sites": {"Rb1": {"Vzz_1e21_V_per_m2": -1.29, "asymmetry": 0.02, "isotope": "87Rb", "quadrupole_coupling_size_MHz": 4.16, "highest_NQR_line_MHz": 2.08}, "Rb2": {"Vzz_1e21_V_per_m2": 1.29, "asymmetry": 0.36, "isotope": "87Rb", "quadrupole_coupling_size_MHz": 4.16, "highest_NQR_line_MHz": 2.13}, "Ag": {"Vzz_1e21_V_per_m2": -3.27, "asymmetry": 0.72}, "Hg": {"Vzz_1e21_V_per_m2": 19.2, "asymmetry": 0.95, "Vzz_axis": "at 88° to its shortest bond (to Ag)", "isotope": "201Hg", "quadrupole_coupling_size_MHz": 180, "highest_NQR_line_MHz": 103}}}, "ground_state": {"method": "r²SCAN", "program": "dft", "energy_above_hull_meV_per_atom": 22, "magnetic_order": "none"}, "notes_on_the_results": {"notes": ["At Rb1, Rb2 and Ag, a coarser mesh of k-points may change the gradient by up to a quarter, or by 0.04 × 10²¹ V/m² where it is small.", "Where the asymmetry is near 1, Vzz's sign and axis say little."]}, "run_times": {"this_property": ["r²SCAN single point with electric field gradients (8 atoms, 1,248 k-points): 1.7 min on 16 vCPUs (Intel Xeon).", "r²SCAN single point with electric field gradients on a coarser k-mesh as a check (8 atoms, 560 k-points): 1.8 min on 4 vCPUs (Intel Xeon).", "Together these used 35 vCPU-minutes."]}}